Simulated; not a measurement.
{"material": "amorphous TiO₂ on 4H-SiC", "family": "amorphous insulators on GaN and silicon carbide", "design": {"channel": "4H-SiC", "host": "Ti", "guest": null, "share": 0.3, "nitrogen": 0}, "what": "one cell of amorphous TiO₂", "formula": "Ti35O70", "method": "Quenched from the melt with the learned potential PET-MAD, which also gave the vibrations, and relaxed with its cell in r²SCAN (our DFT code). The gap with vibrations is from one snapshot, so its difference from the gap at rest is noisy. A gap is at Γ. It passes over one filled level for every 20 anions, and up to as many empty ones that are spread over fewer than ten atoms. Our DFT code is version 0.2.0, and VASP is version 6.6.1, in our patched build r10. PET-MAD gives forces in two ways, as the gradient of its energy and by a quicker direct prediction, which needn't agree with it. This cell was quenched with the gradient, and the glasses in the method's own check against measurements with the direct forces. The optical permittivity is from r²SCAN in VASP.", "check_against_measurements": {"summary": "Barriers for holes were compared with 18 photoemission values from three groups, mostly of simple oxides on GaN. A change of insulator within one group's values was 0.63 eV off, against 1.03 eV for predicting no change, but among the metal oxides alone it was hardly better than predicting no change. Barriers for electrons failed the same check (1.6 eV off, no better than no change), and oxynitrides, the interface's own dipole and the other properties are unchecked.", "properties": {"barrier for holes": {"bar": "missed, with an error in a change of 0.63 eV, where 0.5 was allowed and predicting no change gives 1.03", "least_change_taken_as_resolved": "0.65 eV"}}, "failed": {"barrier for electrons": "an error in a change of 1.63 eV, against a bar of 0.50 and 1.60 for predicting no change"}}, "known_limit": "Against 12 measured cases on GaN and SiC, ten of this method's conduction edges were within about 0.8 eV, as often high as low. MgO's was about 3 eV too low, and that of an oxide of Al and Ti 1.5 eV too high. So a change in the barrier for electrons between insulators was no better than predicting none.", "caveats": ["By our own rule, a cell is partly crystallised if its cations' strongest Bragg peak is over half a perfect crystal's. Glassy ones have 0.15 to 0.4 of it, and some lie between.", "The hybrid's gaps of these glasses can miss those of real films by about 2 eV either way. Silica's is 9.9 eV against a measured 8.9 (Afanas'ev and Stesmans, 2000), and MgO's barriers on GaN are 2.3 eV for holes and 0.1 for electrons, against a measured 1.2 and 2.8 (Supardan and colleagues, 2019)."], "quench_ps": 14.1, "partly_crystallised": false, "density_g_cm3": 2.891, "optical_permittivity_zz": 4.112, "gap_ev": {"r2scan": 3.589, "hse06": 4.782, "dielectric_dependent_pbe0": 5.483, "dielectric_dependent_pbe0_with_vibrations": 4.935}, "cations": {"Ti": {"anions_around": 4.8, "median_bond_angstrom": 1.846}}, "largest_force_left_ev_angstrom": 0.049, "structure_from_learned_potential": {"lattice_angstrom": [[11.549, 0.0, 0.0], [0.0, 11.549, 0.0], [0.0, 0.0, 11.549]], "sites_fractional": [["O", 0.8626, 0.8861, 0.5974], ["O", 0.0103, 0.744, 0.7194], ["O", 0.6556, 0.4914, 0.2708], ["O", 0.8577, 0.6173, 0.2896], ["O", 0.2034, 0.5299, 0.8656], ["O", 0.8293, 0.4378, 0.6509], ["O", 0.7561, 0.9686, 0.7879], ["Ti", 0.3488, 0.9053, 0.3328], ["Ti", 0.6876, 0.109, 0.7498], ["O", 0.2988, 0.352, 0.9722], ["Ti", 0.9703, 0.7074, 0.351], ["O", 0.0618, 0.4235, 0.0242], ["O", 0.4045, 0.2063, 0.7271], ["Ti", 0.3361, 0.1699, 0.3949], ["Ti", 0.6054, 0.0219, 0.2544], ["O", 0.5738, 0.093, 0.1184], ["Ti", 0.6857, 0.351, 0.9044], ["O", 0.7519, 0.6725, 0.7252], ["O", 0.7021, 0.5891, 0.5253], ["O", 0.9502, 0.5972, 0.8831], ["Ti", 0.7979, 0.5079, 0.1994], ["Ti", 0.4061, 0.2741, 0.8805], ["Ti", 0.301, 0.5218, 0.0056], ["O", 0.5373, 0.3311, 0.9422], ["O", 0.4906, 0.4629, 0.3999], ["O", 0.4045, 0.2316, 0.2623], ["Ti", 0.1477, 0.8072, 0.1217], ["O", 0.6579, 0.9259, 0.9968], ["O", 0.3721, 0.8058, 0.4551], ["O", 0.9417, 0.8583, 0.3674], ["Ti", 0.0807, 0.6846, 0.5889], ["O", 0.8405, 0.0653, 0.0211], ["O", 0.3931, 0.9486, 0.6723], ["O", 0.7798, 0.5625, 0.0546], ["Ti", 0.9286, 0.9885, 0.6978], ["O", 0.1283, 0.4542, 0.2623], ["Ti", 0.3365, 0.8115, 0.6063], ["O", 0.1976, 0.2072, 0.4619], ["O", 0.0305, 0.0976, 0.3436], ["Ti", 0.4429, 0.0863, 0.613], ["O", 0.8602, 0.1359, 0.7077], ["O", 0.5098, 0.6597, 0.1651], ["O", 0.3923, 0.4179, 0.7775], ["Ti", 0.0496, 0.4782, 0.8769], ["Ti", 0.1175, 0.0895, 0.2163], ["Ti", 0.7991, 0.9368, 0.9385], ["Ti", 0.0548, 0.1496, 0.4938], ["O", 0.0514, 0.0426, 0.6095], ["O", 0.827, 0.083, 0.4673], ["O", 0.4267, 0.2347, 0.5163], ["Ti", 0.8106, 0.9268, 0.4206], ["O", 0.3894, 0.1597, 0.0032], ["Ti", 0.6378, 0.4662, 0.4371], ["Ti", 0.7033, 0.5179, 0.6765], ["O", 0.7825, 0.3065, 0.0158], ["O", 0.3357, 0.5887, 0.3131], ["O", 0.057, 0.7109, 0.2086], ["O", 0.9007, 0.3853, 0.2039], ["O", 0.3236, 0.4528, 0.5798], ["O", 0.406, 0.6212, 0.9527], ["O", 0.2251, 0.6105, 0.1064], ["O", 0.7642, 0.1791, 0.2423], ["Ti", 0.3445, 0.2685, 0.1227], ["Ti", 0.2906, 0.5381, 0.7123], ["O", 0.3808, 0.0325, 0.4648], ["O", 0.2582, 0.0467, 0.289], ["O", 1.0, 0.1955, 0.1362], ["O", 0.6995, 0.4982, 0.8455], ["O", 0.7209, 0.2731, 0.7736], ["O", 0.7102, 0.812, 0.4726], ["Ti", 0.8441, 0.1934, 0.1084], ["Ti", 0.897, 0.2981, 0.6871], ["O", 0.4865, 0.9204, 0.2676], ["O", 0.2687, 0.8153, 0.2257], ["O", 0.3951, 0.4365, 0.1398], ["O", 0.6003, 0.0881, 0.6226], ["O", 0.1832, 0.8057, 0.5929], ["O", 0.1955, 0.2421, 0.1679], ["Ti", 0.1885, 0.5986, 0.2726], ["O", 0.114, 0.6547, 0.4123], ["O", 0.8512, 0.7805, 0.9504], ["Ti", 0.4326, 0.3567, 0.6266], ["O", 0.9966, 0.352, 0.7952], ["Ti", 0.5235, 0.0185, 0.9919], ["O", 0.927, 0.6745, 0.5156], ["O", 0.9684, 0.9329, 0.8425], ["O", 0.1382, 0.5588, 0.6562], ["O", 0.0958, 0.9557, 0.1372], ["O", 0.9764, 0.2729, 0.5553], ["Ti", 0.0538, 0.3559, 0.1625], ["Ti", 0.7315, 0.186, 0.3958], ["Ti", 0.4965, 0.7307, 0.0245], ["Ti", 0.4667, 0.5293, 0.2499], ["O", 0.1232, 0.7802, 0.9644], ["Ti", 0.7925, 0.7346, 0.58], ["O", 0.6288, 0.7041, 0.943], ["O", 0.4404, 0.8801, 0.0058], ["O", 0.3624, 0.6741, 0.6869], ["O", 0.5785, 0.4282, 0.6168], ["O", 0.7205, 0.3326, 0.4473], ["Ti", 0.9993, 0.7706, 0.8713], ["O", 0.5937, 0.1147, 0.3814], ["Ti", 0.7652, 0.6388, 0.918], ["O", 0.576, 0.0992, 0.8614], ["O", 0.7385, 0.9452, 0.2812]]}, "structure_after_r2scan": {"lattice_angstrom": [[12.47, -0.304, -0.228], [-0.304, 11.319, -0.203], [-0.228, -0.203, 11.39]], "sites_fractional": [["O", 0.873, 0.8831, 0.5891], ["O", 0.0009, 0.7325, 0.7075], ["O", 0.695, 0.4515, 0.2526], ["O", 0.8742, 0.5871, 0.2843], ["O", 0.1973, 0.5425, 0.8586], ["O", 0.8205, 0.398, 0.6557], ["O", 0.7684, 0.9707, 0.7787], ["Ti", 0.3285, 0.9138, 0.3453], ["Ti", 0.6813, 0.0996, 0.744], ["O", 0.2905, 0.3641, 0.9764], ["Ti", 0.9643, 0.7058, 0.3369], ["O", 0.0835, 0.4222, 0.02], ["O", 0.4295, 0.2219, 0.7463], ["Ti", 0.3281, 0.1814, 0.4035], ["Ti", 0.5735, 0.9973, 0.25], ["O", 0.5754, 0.0622, 0.107], ["Ti", 0.6778, 0.3554, 0.9268], ["O", 0.768, 0.659, 0.7253], ["O", 0.7319, 0.5614, 0.5213], ["O", 0.9628, 0.5932, 0.8828], ["Ti", 0.8169, 0.4805, 0.1749], ["Ti", 0.4073, 0.2988, 0.8932], ["Ti", 0.2788, 0.5277, 0.0043], ["O", 0.535, 0.3681, 0.9464], ["O", 0.5211, 0.486, 0.3846], ["O", 0.3874, 0.2501, 0.2774], ["Ti", 0.1381, 0.8003, 0.1179], ["O", 0.6957, 0.9036, 0.989], ["O", 0.3501, 0.8194, 0.4718], ["O", 0.905, 0.8477, 0.3419], ["Ti", 0.0839, 0.6932, 0.5793], ["O", 0.8447, 0.0878, 0.0087], ["O", 0.3811, 0.9728, 0.6801], ["O", 0.7985, 0.5729, 0.0518], ["Ti", 0.9187, 0.0008, 0.6926], ["O", 0.1326, 0.4686, 0.2604], ["Ti", 0.3179, 0.8313, 0.6229], ["O", 0.2023, 0.2176, 0.475], ["O", 0.038, 0.0821, 0.3538], ["Ti", 0.4469, 0.1042, 0.6201], ["O", 0.8474, 0.1507, 0.6992], ["O", 0.5123, 0.6545, 0.1793], ["O", 0.3693, 0.4288, 0.7804], ["Ti", 0.057, 0.4803, 0.8739], ["Ti", 0.1143, 0.0893, 0.2208], ["Ti", 0.8247, 0.9467, 0.9268], ["Ti", 0.0667, 0.1587, 0.4946], ["O", 0.0362, 0.0714, 0.6232], ["O", 0.7901, 0.0626, 0.4692], ["O", 0.4195, 0.2511, 0.5316], ["Ti", 0.7878, 0.9058, 0.4112], ["O", 0.3947, 0.1952, 0.0169], ["Ti", 0.6623, 0.4604, 0.405], ["Ti", 0.7153, 0.4989, 0.6746], ["O", 0.7663, 0.3244, 0.0523], ["O", 0.3233, 0.6066, 0.3381], ["O", 0.0431, 0.7122, 0.1939], ["O", 0.926, 0.3729, 0.1838], ["O", 0.3503, 0.4831, 0.5767], ["O", 0.3979, 0.6039, 0.9594], ["O", 0.2186, 0.6305, 0.1096], ["O", 0.7883, 0.1745, 0.2506], ["Ti", 0.3336, 0.2839, 0.1314], ["Ti", 0.287, 0.5521, 0.7033], ["O", 0.384, 0.0468, 0.4654], ["O", 0.2494, 0.053, 0.2995], ["O", 0.0055, 0.1874, 0.1488], ["O", 0.7278, 0.4838, 0.8462], ["O", 0.6914, 0.246, 0.8167], ["O", 0.7193, 0.7822, 0.482], ["Ti", 0.8572, 0.2091, 0.1221], ["Ti", 0.9191, 0.2913, 0.6639], ["O", 0.4482, 0.9123, 0.2664], ["O", 0.2372, 0.8105, 0.2492], ["O", 0.3693, 0.4512, 0.1577], ["O", 0.5923, 0.0959, 0.613], ["O", 0.173, 0.8254, 0.6049], ["O", 0.1919, 0.2419, 0.1683], ["Ti", 0.1903, 0.6222, 0.2788], ["O", 0.1074, 0.6793, 0.4051], ["O", 0.86, 0.7804, 0.9379], ["Ti", 0.437, 0.3788, 0.6422], ["O", 0.0154, 0.3549, 0.777], ["Ti", 0.5697, 0.9689, 0.9762], ["O", 0.9357, 0.6715, 0.5026], ["O", 0.9629, 0.9384, 0.8337], ["O", 0.1511, 0.5684, 0.6311], ["O", 0.0978, 0.955, 0.1341], ["O", 0.9793, 0.2799, 0.5212], ["Ti", 0.0731, 0.3538, 0.1597], ["Ti", 0.72, 0.1728, 0.3904], ["Ti", 0.5092, 0.694, 0.0253], ["Ti", 0.4391, 0.5495, 0.2697], ["O", 0.1133, 0.7845, 0.9549], ["Ti", 0.8165, 0.7199, 0.5813], ["O", 0.6311, 0.6716, 0.9435], ["O", 0.4751, 0.8436, 0.0014], ["O", 0.3496, 0.6983, 0.7055], ["O", 0.5774, 0.4384, 0.6513], ["O", 0.7, 0.3187, 0.4552], ["Ti", 0.9946, 0.7638, 0.8623], ["O", 0.584, 0.1214, 0.3524], ["Ti", 0.7662, 0.6399, 0.915], ["O", 0.5772, 0.0451, 0.8387], ["O", 0.6922, 0.9191, 0.2863]]}, "run_times": ["r²SCAN and HSE06 on the channel's crystal in our DFT code (8 atoms): 8 s on 16 vCPUs (Intel Xeon).", "melt and quench of the insulator on the channel with PET-MAD, 10 runs (276 atoms): 699 to 2,722 s each on 16 vCPUs (AMD EPYC, Intel Xeon).", "r²SCAN relaxation of the stack in our DFT code, 10 runs (372 atoms): 175 to 403 s each on 16 vCPUs (AMD EPYC, Intel Xeon).", "melt, quench and vibrations of the glass with PET-MAD, on its energy's gradient, 6 runs (105 atoms): 2,261 to 3,244 s each on 4 vCPUs (Intel Xeon).", "r²SCAN relaxation of the glass in our DFT code, 6 runs (105 atoms): 160 to 539 s each on 16 vCPUs (AMD EPYC).", "levels of the glass in our DFT code, once with HSE06 and twice with dielectric-dependent PBE0, 6 runs (105 atoms): 272 to 1,364 s each on 16 vCPUs (AMD EPYC, Intel Xeon)."]}